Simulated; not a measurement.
{"film": "amorphous In–Ga–Zn oxide (In:Ga:Zn = 4:1:1)", "defect": "an oxygen vacancy", "method": "Plane-wave PAW DFT in VASP 6.6.1, with the potentials In_d, Ga_d_GW, Zn, O and H, at 450 eV, in a periodic amorphous cell of about 72 metal atoms, made self-consistent at the one k-point (¼, ¼, ¼). Each run begins with a rough one in PBEsol, which in a charged cell gives a BRMIX warning, as it starts from neutral atoms. Every run is a single point at a structure that r²SCAN relaxed in our DFT code, in a cell that a learned potential had quenched. A defect's structure is a minimum from a search about one site. It needn't be the lowest there, nor its charge the stable one. The cell has one defect for about 100 O, and a uniform background cancels any charge. Its O are matched to the perfect film's by the least movement, which also names any vacant site, and a distance from the defect is from the nearest of that site and its H. The O K edge is the absorption of X-rays by one O's 1s electron, in the dipole approximation, as the mean of three polarisations. The cell is made self-consistent, without spin, with a whole 1s electron or half of one taken from that O and from the cell, in the meta-GGA r²SCAN or LAK. With that density held, the empty levels are found at four special k-points. A line's energy is its level, plus the cost in total energy of the whole hole in the same functional, plus one constant for each method, which puts crystalline ZnO's highest peak at 537.6 eV, the median of seven published spectra, which span 1.1 eV. Lines are Gaussians, 1 eV wide at half height, and there are no vibrations or excitations of a second electron. Everything is for 528 to 548 eV. The edge is where the cross-section first reaches 0.25 Mb, the mean energy is weighted by it, and a peak is a maximum that stands out by 3% of the highest. An initial-state shift is the depth of r²SCAN's 1s level with no hole, less the mean in the perfect cell. For that, the levels of the half of the atoms that lie furthest from the defect are aligned with the perfect cell's. The O is the hydroxyl's, or at a vacancy the one within 4 Å whose level the vacancy changes most, up or down. It's compared with the O at the same site of the perfect film. A film's spectrum would be the mean over all its O. The initial-state shifts aren't corrected for the charged defect's periodic images or background. In, Ga and Zn count as bonded to O within 2.65, 2.35 and 2.5 Å, and to H within 2.45, 2.2 and 2.25, and H to O within 1.3.", "film's_making": "The film is modelled by 7 cubic, periodic and stoichiometric cells of 174 atoms, with no surface and no hydrogen of their own. A learned potential cooled each from a melt, at 10 K/ps from 1,900 to 700 K, at no pressure. 1 more of this film's cells was dropped for beginning to crystallise. r²SCAN relaxed the cells to zero pressure, though a cube keeps a shear stress of about 1 GPa, and aged them: it put a vacancy (neutral, and +2) or a proton at each O, or a hydride beside each metal atom, relaxed, undid that and relaxed again, and kept any form that was over 0.04 eV lower with no O–O or metal–metal bond. A wider search can still find lower ones. A sputtered or ALD film isn't made so, and its structure may differ.", "known_errors": "At three sites in r²SCAN with a whole hole, a 3×3×3 mesh in place of the four k-points changed the cross-section by 1% on average, and moved the edge and peaks by at most 0.1 eV, though a faint peak can come or go. No larger cell was tried, and no second code has repeated a spectrum.", "lab_check": "Six measured peaks of crystalline β-Ga₂O₃, In₂O₃ and Mg(OH)₂ were compared with our nearest ones. On the scale that we had fixed beforehand, from the highest peaks of ZnO and MgO, r²SCAN's with a whole hole were 1.0 eV off on average, or 30% of the peaks' spacing, which misses our bar of 15%. That matched different peaks of MgO, so after seeing the spectra we set the scale here on ZnO alone. On it the miss is 0.5 eV (15%) with a whole hole in either functional, which is no fresh test. Half a hole does as well on the oxides, but gives no separate first peak in the hydroxide. The heights weren't checked, and we found no measured spectrum of a film like these or of a defect.", "series": "O K edges: oxygen vacancies in amorphous In–Ga–Zn oxide (In:Ga:Zn = 4:1:1)", "cell": {"name": "cell 5, site 151", "atoms_with_no_defect": "In48 Ga12 Zn12 O102", "side_Å": 13.17, "film's_density_g/cm³": 6.37}, "charge": "+2", "metals_about_the_vacant_site_in_the_perfect_film": "In2Ga", "atoms_within_4_Å_of_the_defect_or_described_below,_by_their_numbers_in_this_cell,_xyz_in_Å": "the vacant site: 0.00 0.00 0.00; O 144: 1.59 -0.34 1.66; In 35: 0.94 1.70 1.60; Ga 58: -2.59 -0.12 -0.27; In 38: 1.21 -2.18 0.81; O 73: 1.99 -1.59 -1.13; O 132: 1.05 1.66 -2.04; O 157: -2.40 -0.03 1.55; O 153: -2.07 -1.55 -1.22; O 97: -2.22 1.51 -1.04; O 133: -0.14 3.12 0.44; In 37: 1.76 -0.21 -2.71; O 87: -0.71 -3.05 1.07; In 28: -0.93 1.73 -2.91; O 166: -0.65 1.76 2.97; O 150: -0.36 -0.30 -3.55; O 162: 2.57 2.54 0.51; Ga 55: -2.41 1.56 2.58; Zn 63: -1.61 -1.75 -3.14; In 42: 1.24 3.55 -1.21", "O": "atom 144", "is": "the most changed O within 4 Å", "neighbours_(and_how_many_O_each_metal_has)": "Ga at 1.85 Å (4 O), In at 2.06 Å (5 O), In at 2.14 Å (5 O)", "from_the_defect_Å": 2.33, "in_the_perfect_film": "Ga at 1.79 Å (4 O), In at 2.05 Å (5 O), In at 2.22 Å (6 O)", "moved_from_there_Å": 0.4, "initial-state_shift_in_r²SCAN_eV": 0.6, "of_which_the_change_from_the_perfect_film_eV": 0.69, "absorption_in_the_perfect_film": {"cross-section_in_Mb_at_every_0.5_eV_from_528_eV": {"r²SCAN, whole hole": "0.00 0.00 0.00 0.00 0.00 0.01 0.04 0.11 0.26 0.49 0.76 0.95 0.98 0.87 0.83 0.84 0.73 0.66 0.68 0.65 0.59 0.57 0.58 0.55 0.53 0.54 0.49 0.43 0.42 0.40 0.40 0.41 0.40 0.39 0.43 0.43 0.40 0.38 0.38 0.39 0.41", "r²SCAN, half a hole": "0.00 0.00 0.00 0.00 0.01 0.03 0.07 0.15 0.27 0.43 0.65 0.87 0.99 0.90 0.84 0.88 0.87 0.88 0.87 0.78 0.71 0.73 0.72 0.69 0.70 0.65 0.58 0.55 0.52 0.50 0.50 0.47 0.44 0.47 0.50 0.49 0.47 0.45 0.43 0.46 0.46", "LAK, whole hole": "0.00 0.00 0.00 0.00 0.00 0.02 0.05 0.14 0.30 0.53 0.79 0.96 0.94 0.83 0.83 0.82 0.68 0.63 0.67 0.63 0.56 0.53 0.53 0.51 0.50 0.52 0.48 0.42 0.42 0.41 0.39 0.39 0.40 0.40 0.42 0.42 0.40 0.39 0.38 0.38 0.39"}, "peaks_in_eV_(and_Mb)": {"r²SCAN, whole hole": "533.8 (0.99), 545.3 (0.44)", "r²SCAN, half a hole": "534.0 (0.99), 536.7 (0.89), 545.1 (0.50)", "LAK, whole hole": "533.7 (0.98), 535.2 (0.84), 537.0 (0.67), 545.3 (0.43)"}, "edge_eV": {"r²SCAN, whole hole": 531.96, "r²SCAN, half a hole": 531.94, "LAK, whole hole": 531.86}, "mean_energy_eV": {"r²SCAN, whole hole": 538.73, "r²SCAN, half a hole": 538.98, "LAK, whole hole": 538.68}}, "absorption_with_the_defect": {"cross-section_in_Mb_at_every_0.5_eV_from_528_eV": {"r²SCAN, whole hole": "0.00 0.00 0.00 0.00 0.00 0.00 0.01 0.07 0.21 0.54 0.98 1.26 1.26 1.11 0.89 0.71 0.57 0.47 0.44 0.50 0.60 0.65 0.64 0.58 0.52 0.49 0.44 0.36 0.32 0.33 0.34 0.37 0.42 0.42 0.38 0.37 0.38 0.37 0.35 0.37 0.42", "r²SCAN, half a hole": "0.00 0.00 0.00 0.00 0.00 0.01 0.04 0.11 0.24 0.45 0.74 0.99 1.20 1.36 1.24 1.01 0.78 0.59 0.54 0.64 0.75 0.79 0.76 0.71 0.68 0.65 0.54 0.45 0.42 0.40 0.41 0.47 0.49 0.45 0.42 0.42 0.41 0.39 0.39 0.43 0.46", "LAK, whole hole": "0.00 0.00 0.00 0.00 0.00 0.00 0.02 0.09 0.27 0.65 1.10 1.27 1.16 1.01 0.84 0.67 0.52 0.44 0.44 0.52 0.62 0.64 0.58 0.52 0.47 0.44 0.40 0.34 0.31 0.33 0.35 0.38 0.44 0.42 0.37 0.36 0.38 0.36 0.35 0.37 0.41"}, "peaks_in_eV_(and_Mb)": {"r²SCAN, whole hole": "533.7 (1.29), 538.6 (0.66), 544.2 (0.43)", "r²SCAN, half a hole": "534.5 (1.36), 538.5 (0.79), 543.8 (0.49)", "LAK, whole hole": "533.5 (1.27), 538.4 (0.64), 544.1 (0.44)"}, "edge_eV": {"r²SCAN, whole hole": 532.07, "r²SCAN, half a hole": 532.02, "LAK, whole hole": 531.96}, "mean_energy_eV": {"r²SCAN, whole hole": 538.42, "r²SCAN, half a hole": 538.62, "LAK, whole hole": 538.35}}, "change_from_the_perfect_film_eV": {"edge": {"r²SCAN, whole hole": 0.11, "r²SCAN, half a hole": 0.08, "LAK, whole hole": 0.1}, "mean energy": {"r²SCAN, whole hole": -0.31, "r²SCAN, half a hole": -0.35, "LAK, whole hole": -0.33}}, "run_times": ["r²SCAN ground state, with core levels and field gradients, in VASP, 2 runs (173 to 174 atoms): 560 to 583 s each on 16 vCPUs (AMD EPYC).", "r²SCAN single point with a core hole, and its absorption at that density, in VASP, 2 runs (173 to 174 atoms): 2,424 to 2,540 s each on 16 vCPUs (AMD EPYC).", "r²SCAN single point with half a core hole, and its absorption at that density, in VASP, 2 runs (173 to 174 atoms): 1,678 to 2,574 s each on 16 vCPUs (AMD EPYC, Intel Xeon).", "LAK single point with a core hole, and its absorption at that density, in VASP, 2 runs (173 to 174 atoms): 1,561 to 3,456 s each on 16 vCPUs (AMD EPYC).", "LAK ground state, with core levels and field gradients, in VASP, 2 runs (173 to 174 atoms): 733 to 1,000 s each on 16 vCPUs (AMD EPYC)."]}